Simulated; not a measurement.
{"formula": "Cu3N", "space_group": "Pm-3m", "property": "relaxed structure and ground state", "method": {"name": "PBEsol", "program": "dft", "in_general": "The crystal is relaxed with density functional theory in a plane-wave PAW code, using PBEsol, a GGA functional, with spin. DFT starts from a learned potential's guess (PET-MAD or PET-OMat) where that lies near the starting structure, and from the starting structure too where the guess goes far. A few collinear magnetic orders are tried wherever a moment survives, and the relaxation keeps the starting symmetry unless such an order lowers it. All this is at 0 K, for perfectly ordered crystals, without zero-point energy, spin–orbit coupling, a Hubbard U or long-range dispersion forces."}, "structure": {"cell": {"a": 3.765}, "sites": [["Cu", "3c", 0, 0.5, 0.5], ["N", "1b", 0.5, 0.5, 0.5]], "relaxed_in": "PBEsol", "starting_structure": "a measured one from the Crystallography Open Database", "before_relaxation": {"space_group": "Pm-3m", "cell": {"a": 3.814}, "sites": [["Cu", "3c", 0, 0.5, 0.5], ["N", "1b", 0.5, 0.5, 0.5]]}}, "values": {"volume_Å3_per_atom": 13.35, "density_g_per_cm3": 6.37, "formation_energy_eV_per_atom": 0.28, "band_gap_eV": 0.0, "magnetic_order": "none"}, "measured": ["Measured at an unlisted temperature: a = 3.814 Å (Zachwieja and Jacobs, Journal of the Less-Common Metals 161, 175, 1990; COD 1536894). The relaxed volume is 3.8% smaller."], "notes_on_the_results": {"notes": ["Relaxed Cu₃N: space group Pm-3m, 4 atoms in the primitive cell, 13.35 Å³ per atom, 6.37 g/cm³", "Neighbours: Cu has 2 N at 1.88 Å (180° apart) and 8 Cu at 2.66 Å. N has 6 Cu at 1.88 Å [NCu₆ octahedron].", "Formation energy: 0.280 eV per atom, from fcc Cu (space group Fm-3m) and N₂ molecules.", "Magnetism: no moments. No lower state came from starting with parallel spins.", "Band gap (PBEsol): none, or under 0.05 eV, as the valence and conduction bands touch or nearly do. They are at most 0.02 eV apart, and the search goes no further. The density of states at the Fermi level, averaged over about 0.1 eV, is 0.02 per eV per atom."]}, "run_times": {"this_calculation": ["PBEsol single point, 4 runs (4 atoms): from 3 s (256 k-points, spin-polarised) to 4 s (686 k-points, spin-polarised, light settings) on 4 vCPUs (AMD EPYC), summing to 14 s.", "PBEsol relaxation, 2 runs (4 atoms): 4 s (686 k-points, 5 steps) and 9 s (4,000 k-points, 4 steps) on 4 vCPUs (AMD EPYC).", "PBEsol single point with band energies, 3 runs (4 atoms, 864 k-points): from 4 s (bands at 146 k-points) to 7 s (bands at 11 k-points) on 4 vCPUs, summing to 18 s.", "Together these used 3.0 vCPU-minutes."]}}